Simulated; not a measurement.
{"formula": "NiAu4Zn5", "space_group": "P4/mmm", "property": "electric field gradients and quadrupole couplings", "method": {"name": "r²SCAN", "program": "our DFT code", "known_error": "These runs use's own PAW data, which differ from the ground state's."}, "notes": ["The gradients are for atoms at rest. Vzz is the tensor's principal value of largest size. A coupling is the size of eQVzz/h, for the isotope's tabulated quadrupole moment Q (Stone, IAEA, INDC(NDS)-0833, 2021). A site's number counts its element's sites in the structure's order.", "Spin–orbit coupling is left out, which can move the gradients at and beside Au. In our tests it moved some heavy elements' by next to nothing, and Bi's in Bi₂Se₃ by over half."], "caution": "Some of these results are doubtful; see the notes after them.", "structure": {"cell": {"a": 3.06, "c": 15.815}, "sites": [["Ni", "1a", 0, 0, 0], ["Au", "2g", 0, 0, 0.1844], ["Au", "2g", 0, 0, 0.3957], ["Zn", "1d", 0.5, 0.5, 0.5], ["Zn", "2h", 0.5, 0.5, 0.0811], ["Zn", "2h", 0.5, 0.5, 0.2901]], "relaxed_in": "r²SCAN", "starting_structure": "a calculated one from the Alexandria database"}, "values": {"sites": {"Ni": {"Vzz_1e21_V_per_m2": -0.13, "asymmetry": 0.0, "isotope": "61Ni", "quadrupole_coupling_size_MHz": 0.498, "highest_NQR_line_MHz": 0.249}, "Au1": {"Vzz_1e21_V_per_m2": -3.2, "asymmetry": 0.0, "Vzz_axis": "along c (towards a neighbouring Ni)", "isotope": "197Au", "quadrupole_coupling_size_MHz": 42.4, "highest_NQR_line_MHz": 21.2}, "Au2": {"Vzz_1e21_V_per_m2": 5.2, "asymmetry": 0.0, "Vzz_axis": "along c", "isotope": "197Au", "quadrupole_coupling_size_MHz": 68.8, "highest_NQR_line_MHz": 34.4}, "Zn1": {"Vzz_1e21_V_per_m2": null}, "Zn2": {"Vzz_1e21_V_per_m2": 0.32, "asymmetry": 0.0, "isotope": "67Zn", "quadrupole_coupling_size_MHz": 0.944, "highest_NQR_line_MHz": 0.283}, "Zn3": {"Vzz_1e21_V_per_m2": -0.35, "asymmetry": 0.0, "isotope": "67Zn", "quadrupole_coupling_size_MHz": 1.03, "highest_NQR_line_MHz": 0.308}}}, "ground_state": {"method": "r²SCAN", "program": "our DFT code", "energy_above_hull_meV_per_atom": 21, "magnetic_order": "none"}, "notes_on_the_results": {"notes": ["In 10²¹ V/m², Vzz comes out as +0.11 (asymmetry 0.00) at Zn1. That isn't given as a value, since it changes much with the k-points.", "By Löwdin's projections in our DFT code, Au1's d orbitals hold 9.78 electrons, and dxy + dx²−y² − (dxz + dyz)/2 − dz² is +0.01, with z along the axis of Vzz; Au2's d orbitals hold 9.79 electrons, and dxy + dx²−y² − (dxz + dyz)/2 − dz² is 0.00, with z along the axis of Vzz. These counts move charge from anions to cations, so they compare only between sites with like neighbours, and to about 0.03 electron. A positive imbalance makes Vzz more positive, but uneven p orbitals, which aren't counted, often outweigh it.", "The gradient at Au1 and Au2 is less sure than the known error says. Those of linear gold(I) were 11 to 38% too small, and those of square-planar gold(III) up to 1.9 mm/s off, most of all where the measured one is near zero.", "The gradient at Ni is less sure than the known error says. In our repeats of gradients over 0.3 × 10²¹ V/m² that passed our other checks, our DFT code's and VASP's sizes differed by over a quarter at 17 of 48 sites of Ni, against 4% of the sites of most other elements.", "At Ni, Zn2 and Zn3, a coarser mesh of k-points may change the gradient by up to a quarter, or by 0.04 × 10²¹ V/m² where it is small."]}, "run_times": {"this_property": ["Our DFT code, r²SCAN single point with electric field gradients (10 atoms, 2,700 k-points): 2.0 min on 4 vCPUs (Intel Xeon).", "Our DFT code, r²SCAN single point with electric field gradients on a coarser k-mesh as a check (10 atoms, 1,350 k-points): 66 s on 4 vCPUs (Intel Xeon).", "Our DFT code, r²SCAN single point (10 atoms, 576 k-points): 49 s on 4 vCPUs (Intel Xeon).", "Together these used 16 vCPU-minutes."]}}